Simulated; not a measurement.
{"formula": "Na2CdSnS4", "space_group": "I-4", "property": "relaxed structure and ground state", "method": {"name": "MS2", "program": "VASP 6.6.1", "in_general": "The crystal is relaxed with density functional theory in VASP, a plane-wave PAW code, using MS2, a meta-GGA functional, with spin. DFT starts from a learned potential's guess (PET-MAD or PET-OMat) where that lies near the starting structure, and from the starting structure too where the guess goes far. A few collinear magnetic orders are tried wherever a moment survives, and the relaxation keeps the starting symmetry unless such an order lowers it. All this is at 0 K, for perfectly ordered crystals, without zero-point energy, spin–orbit coupling, a Hubbard U or long-range dispersion forces. VASP gives the energies, forces and stresses, and our own optimiser moves the atoms and the cell, with the stress corrected for the finite cutoff. In our tests, runs on one structure settled in states up to 0.17 eV per atom apart, and volumes were up to 8% too small."}, "values": {"volume_Å3_per_atom": 26.69, "density_g_per_cm3": 3.15, "formation_energy_eV_per_atom": -0.867, "band_gap_eV": 2.45, "least_direct_gap_eV": 2.45, "magnetic_order": "none"}, "structure": {"cell": {"a": 6.377, "c": 10.499}, "sites": [["Na", "2a", 0, 0, 0], ["Na", "2c", 0, 0.5, 0.25], ["Cd", "2b", 0, 0, 0.5], ["Sn", "2d", 0, 0.5, 0.75], ["S", "8g", 0.2123, 0.264, 0.6268]], "relaxed_in": "MS2", "starting_structure": "a calculated one from the Materials Project", "before_relaxation": {"space_group": "C2", "cell": {"a": 9.004, "b": 10.498, "c": 6.467, "beta": 133.8}, "sites": [["Na", "2a", 0, 0, 0], ["Na", "2b", 0, 0.2537, 0.5], ["Cd", "2a", 0, 0.4873, 0], ["Sn", "2b", 0, 0.7374, 0.5], ["S", "4c", 0.2115, 0.6117, 0.4719], ["S", "4c", 0.2296, 0.8597, 0.9403]]}}, "notes_on_the_results": {"notes": ["Relaxed Na₂CdSnS₄: space group I-4, 8 atoms in the primitive cell, 26.69 Å³ per atom, 3.15 g/cm³", "The crystal began in space group C2 with 8 atoms in the primitive cell, and ended within 0.03 Å of this higher symmetry.", "Neighbours: Na1 has 4 S at 2.72 Å [NaS₄ tetrahedron, angles 104 to 121°]. Na2 has 4 S at 2.81 Å [NaS₄ tetrahedron, angles 102 to 125°]. Cd has 4 S at 2.54 Å [CdS₄ tetrahedron, angles 106 to 117°]. Sn has 4 S at 2.40 Å [SnS₄ tetrahedron, angles 107 to 115°]. S has 1 Sn at 2.40 Å, 1 Cd at 2.54 Å and 2 Na at 2.72 and 2.81 Å.", "Formation energy: −0.867 eV per atom, from bcc Na (space group Im-3m), hcp Cd (space group P6_3/mmc), white Sn (space group I4_1/amd; MS2 puts this form 43 meV per atom lower than grey Sn) and orthorhombic S₈ (space group Fddd).", "Magnetism: no moments survive from a start with parallel spins.", "Band gap (MS2): 2.45 eV, direct, at Γ."]}, "run_times": {"this_calculation": ["VASP, MS2 single point (8 atoms, 3×3×3 k-mesh, spin-polarised, light settings): 2.4 min on 4 vCPUs (AMD EPYC).", "The learned potential PET-OMat, finite-difference Hessian to precondition DFT's relaxation, 3 runs (8 atoms): 10 to 17 s each on 4 vCPUs (AMD EPYC), summing to 41 s.", "VASP, MS2 relaxation, 3 runs (8 atoms): from 2.7 min (3×3×3 k-mesh, 3 steps) to 5.9 min (5×5×5 k-mesh, 3 steps) on 16 vCPUs (AMD EPYC), summing to 12 min.", "VASP, MS2 single point with band energies (8 atoms, 48 k-points, bands at 114 k-points): 5.7 min on 16 vCPUs (AMD EPYC).", "Together these used 5.0 vCPU-hours."]}}